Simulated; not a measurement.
{"title": "Diffusion of Rh through MoP, by Mo vacancies", "series": ["Guests in MoP, on the Mo site", "Rh in conducting borides, oxides and phosphides, on a metal's site"], "method": "Plane-wave PAW DFT in our DFT code, in a neutral periodic cell of the ideal crystal, of fixed size, at 0 K, with no zero-point energy or spin–orbit coupling. The learned potential PET-OMat-S 1.0 proposed starting structures, and gives none of the values. r²SCAN relaxed them with quicker settings: a 2×2×2 k-mesh, a smearing of 0.2 eV, coarser grids, larger cores for a host's late metals, and plane waves that fade out around 390 eV. r²SCAN's energies are single points at those structures, on a 5×5×5 mesh (interpolated from a coarser one) with that cutoff at 450 eV and a search for lower electronic and magnetic states, and are extrapolated from a smearing of 0.1 eV to none. PBEsol, RPBE and optB86b-vdW gave single points on the coarse mesh, with spin only where r²SCAN has moments and with those structures stretched to each one's own lattice, and take r²SCAN's correction for the mesh.", "search": "The potential found 9 forms and tried 69 paths between them. r²SCAN then made 12 relaxations, screened the saddles that could matter by single points, and made 7 climbing-image elastic bands, from bent starts. No saddle's vibrations were calculated. The search allows one vacancy, within 5.8 Å of the guest, and at most one host atom on a wrong site, so it leaves out clusters of vacancies. This is diffusion through the perfect lattice, while in a real film grain boundaries are often much faster.", "definitions": "The migration barrier is the highest saddle of the lowest path found on which the guest can travel without end, over the defect's lowest form. The pair has to travel as a whole, so the vacancy must also get round the guest, or leave it and come back. A binding energy is positive where the two attract. The activation energies are the highest saddle over the lone guest on its site, with and without the cost of making the vacancy, and hold at low temperature while few guests are paired. But where a vacancy costs less than the binding energy, most guests on these sites are paired in equilibrium, so the one with equilibrium vacancies counts from the pair, and equals the migration barrier. Clusters aren't allowed for. A guest that prefers another sort of site has to pay that difference too. A removed host atom goes to a reservoir at either of two limits. Each is where the host meets that pure element (body-centred cubic Mo; black P) or, if that comes first, where the other element's vacancies cost nothing. Each method has its own limits, which are named as in r²SCAN. These are outer bounds, which ignore antisites, the host's other compounds and any that the guest would form. A relaxation volume is by how much the defect would swell the crystal at a fixed shape (which the bulk modulus also assumes), and directions are on the conventional cell's three axes.", "known_errors": "Against measurements, the main method's activation energies with equilibrium vacancies, taken at a pure element's chemical potential or midway between the two and not at these records' narrower limits, were 51% off on average (2.25 eV, and at worst 101% too high, for Mo in MoSi₂) for 10 cases in TiC, ZrC, NbC, NiAl, MoSi₂, TiSi₂, CoSi₂ and TiN, and 9 were too high. That misses our mark for the values. The other functionals erred alike. The cell's size and the search's limits explain a part. The rest, which wasn't tested, is probably that real samples are off stoichiometry, and diffuse by clusters of defects or along boundaries. So diffusion in a real film may be many decades faster. The barrier wasn't checked apart from the other terms. In tests, a final mesh 1.6 times as dense moved 9 barriers by 0.01 eV on average (0.4% of their size, and 0.03 eV at most), and 21 vacancies' formation energies by 0.03 eV on average (1.4% of their size, and 0.13 eV at most). Cells of twice the size moved 14 barriers by 0.09 eV on average (3.0% of their size, and 0.39 eV at most), and 12 vacancies' formation energies by 0.07 eV on average (2.3% of their size, and 0.29 eV at most). VASP in our DFT code's place moved 7 barriers by 0.01 eV on average (0.3% of their size, and 0.02 eV at most), and 4 vacancies' formation energies by 0.01 eV on average (0.3% of their size, and 0.02 eV at most). The search can miss a lower path or form. Of 53 routes that a test searched again, twice as hard and with other potentials, 4 ended with a saddle or a resting form over 0.1 eV lower, and 2 with one that much higher, by up to 23% of the barrier. Binding energies are less sure in proportion. The denser mesh moved 7 of them by 0.03 eV on average (9% of their size, and 0.06 eV at most), and the larger cells moved 10 by 0.04 eV (10%, and 0.14 eV at most).", "host": {"name": "MoP", "structure": "WC type", "space_group": "P-6m2 (187)", "r²SCAN lattice constants, Å": [3.236, 3.236, 3.181], "r²SCAN bulk modulus, GPa": 233, "supercell": "128 sites, at least 12.73 Å from their images", "formation energy, eV per atom": {"r²SCAN": -0.71, "PBEsol": -0.76, "RPBE": -0.63, "optB86b-vdW": -0.69}, "r²SCAN mean Bader charges, e": {"Mo": 0.81, "P": -0.81}, "r²SCAN chemical potentials, in eV from the pure elements'": {"Mo-rich": {"Mo": 0.0, "P": -1.41}, "P-rich": {"Mo": -1.41, "P": 0.0}}}, "values": {"migration barrier, eV": {"r²SCAN": 3.83, "PBEsol": 3.97, "RPBE": 3.67, "optB86b-vdW": 3.81}, "vacancy's formation energy, eV": {"against pure Mo": {"r²SCAN": 2.31, "PBEsol": 2.41, "RPBE": 2.08, "optB86b-vdW": 2.24}, "Mo-rich": {"r²SCAN": 2.31, "PBEsol": 2.41, "RPBE": 2.08, "optB86b-vdW": 2.24}, "P-rich": {"r²SCAN": 0.9, "PBEsol": 0.88, "RPBE": 0.82, "optB86b-vdW": 0.87}}, "activation energy with equilibrium vacancies, eV": {"Mo-rich": {"r²SCAN": 5.88, "PBEsol": 6.14, "RPBE": 5.51, "optB86b-vdW": 5.81}, "P-rich": {"r²SCAN": 4.46, "PBEsol": 4.62, "RPBE": 4.25, "optB86b-vdW": 4.44}}, "binding energy of the lowest pair, eV": {"r²SCAN": 0.26, "PBEsol": 0.24, "RPBE": 0.24, "optB86b-vdW": 0.23}, "activation energy at a fixed concentration of vacancies, eV": {"r²SCAN": 3.57, "PBEsol": 3.73, "RPBE": 3.43, "optB86b-vdW": 3.57}, "r²SCAN binding energy of a pair 5.6 Å apart, partly with the quicker settings, eV": 0.03, "the path's highest hop that moves the guest": {"in which": "the guest moves 3.24 Å", "its top over the lowest pair, eV": {"r²SCAN": 1.52, "PBEsol": 1.5, "RPBE": 1.4, "optB86b-vdW": 1.44}}, "directions": "That barrier is for travel within the (0 0 1) plane or any equivalent. A vacancy that goes further than 5.8 Å from the guest wasn't tried, and might open more directions at that barrier.", "migration barrier in all three dimensions (an upper bound), eV": {"r²SCAN": 5.3, "PBEsol": 5.56, "RPBE": 5.01, "optB86b-vdW": 5.33}, "agreement": "r²SCAN, PBEsol, RPBE and optB86b-vdW put the migration barrier from 3.67 to 3.97 eV, a spread of 8% of r²SCAN's value."}, "rates": {"about": "Each is log₁₀ of a rate in s⁻¹, as ν exp(−E/kT) with that functional's energy. ν is 8.4 THz, the frequency in a sine-shaped well of the limiting hop's r²SCAN height, length and mass. That leaves out the entropy and the number of equivalent hops, which can add two or more decades, and an error of 0.1 eV is 0.75 decades at 400 °C.", "one pair's passages over the highest saddle": {"100 °C": {"r²SCAN": -38.8, "PBEsol": -40.7, "RPBE": -36.6, "optB86b-vdW": -38.5}, "400 °C": {"r²SCAN": -15.7, "PBEsol": -16.8, "RPBE": -14.5, "optB86b-vdW": -15.6}, "800 °C": {"r²SCAN": -5.1, "PBEsol": -5.7, "RPBE": -4.3, "optB86b-vdW": -5.0}}}, "the lowest form, in r²SCAN": {"form": "The guest is on a site of Mo, 0.02 Å from its centre. Empty site: Mo (3.2 Å from the guest).", "guest's nearest atoms' distances, Å": {"P": [2.46, 2.46, 2.47, 2.47, 2.5, 2.5], "Mo": [3.15, 3.15]}, "guest's Bader charge, e": -0.06, "guest's Bader volume, Å³": 15.6, "guest's moment, μB": 0.0, "relaxation volume, Å³": -2.9, "atoms around the guest (x y z from it, Å)": "P -1.63 -0.92 -1.61; P -1.63 -0.92 1.61; P 0.02 1.89 -1.59; P 0.02 1.89 1.59; P 1.68 -0.93 -1.60; P 1.68 -0.93 1.60; Mo 0.01 0.01 -3.15; Mo 0.01 0.01 3.15; Mo 1.63 -2.78 0.00; Mo -1.63 -2.79 0.00; Mo -1.62 2.83 0.00; Mo -3.27 0.02 0.00; Mo 1.63 2.83 0.00"}, "the highest saddle, in r²SCAN": {"on a hop in which": "an atom of Mo moves 1.65 Å", "that atom's nearest atoms' distances, Å": {"P": [2.27, 2.28, 2.6, 2.61, 2.86, 2.86], "Mo": [2.67]}, "guest's nearest atoms' distances, Å": {"P": [2.44, 2.45, 2.45, 2.45, 2.51, 2.51], "Mo": [3.17, 3.18]}, "guest's Bader charge, e": -0.07, "guest's Bader volume, Å³": 15.6, "guest's moment, μB": 0.01, "relaxation volume, Å³": 3.9, "atoms around the guest (x y z from it, Å)": "P -1.62 -0.86 1.61; P -1.62 -0.86 -1.62; P 1.63 -0.85 -1.61; P 1.63 -0.85 1.61; P 0.04 1.79 1.76; P 0.05 1.79 -1.76; Mo 1.62 -2.73 0.00; Mo -1.63 -2.73 0.00; Mo -0.28 3.20 0.00; Mo -3.23 0.08 0.00; Mo 0.00 0.01 -3.23; Mo 0.00 0.00 3.24; Mo 3.24 0.08 0.00"}, "path": {"about": "Energies here are r²SCAN's with the quicker settings, over form A, which is the lowest with the final ones. These hops can be repeated without end, and each round advances the guest by 2.8 Å along [2 1 0] on average.", "forms": {"A": {"energy, eV": 0.0, "form": "The guest is on a site of Mo, 0.02 Å from its centre. Empty site: Mo (3.2 Å from the guest)."}, "B": {"energy, eV": 3.64, "form": "The guest is on a site of Mo, 0.1 Å from its centre. Empty or shared sites: Mo (3.3 Å from the guest), Mo (3.3 Å from the guest). An atom of Mo (3.2 Å from the guest) lies off the sites, 2.27 Å from an atom of P."}, "C": {"energy, eV": 3.34, "form": "The guest is on a site of Mo, 0.37 Å from its centre. Empty or shared sites: Mo (3.6 Å from the guest), Mo (3.6 Å from the guest). An atom of Mo (2.7 Å from the guest) lies off the sites, 2.23 Å from an atom of P."}}, "hops": [{"from": "A", "to": "B", "in which": "an atom of Mo moves 1.65 Å", "top, eV": 3.77}, {"from": "B", "to": "A", "in which": "an atom of Mo moves 1.65 Å", "top, eV": 3.77}, {"from": "A", "to": "C", "in which": "an atom of Mo moves 1.74 Å", "top, eV": 3.76}, {"from": "C", "to": "A", "in which": "an atom of Mo moves 1.74 Å", "top, eV": 3.76}, {"from": "A", "to": "A", "in which": "the guest moves 3.24 Å", "top, eV": 1.56}]}, "run_times": ["r²SCAN relaxation of the perfect supercell, in our DFT code (128 atoms): 72 s on 16 vCPUs (AMD EPYC).", "r²SCAN single points at the full cutoff, on the fine mesh with a search for lower electronic states, and on the coarse mesh, in our DFT code (128 atoms): 1,116 s on 16 vCPUs (Intel Xeon).", "single points in PBEsol, RPBE, optB86b-vdW, in our DFT code, 2 runs (127 to 128 atoms): 131 to 164 s each on 8 vCPUs (AMD EPYC).", "relaxations of a reference crystal or molecule in each functional, in our DFT code, 8 runs (1 to 8 atoms): 5 to 62 s each on 8 vCPUs (AMD EPYC).", "a search for forms and paths with the learned potential PET-OMat-S 1.0, which only proposes structures (127 atoms): 468 s on 8 vCPUs (Intel Xeon).", "a stretch of the search for the lowest path, which is many r²SCAN relaxations and elastic bands, in our DFT code (127 atoms): 814 s on one H100.", "r²SCAN single points at the full cutoff, on the fine mesh with a search for lower electronic states, and on the coarse mesh, in our DFT code, 6 runs (127 to 128 atoms): 30 to 76 s each on one H100.", "single points in PBEsol, RPBE, optB86b-vdW, in our DFT code, 2 runs (127 to 128 atoms): 26 to 91 s each on one H100.", "a search for single sites' forms with the learned potential PET-OMat-S 1.0, which only proposes structures, 2 runs (127 to 128 atoms): 61 to 412 s each on 4 vCPUs (AMD EPYC, Intel Xeon).", "r²SCAN relaxations of one site, in our DFT code, 2 runs (127 to 128 atoms): 73 to 416 s each on 8 vCPUs (AMD EPYC, AMD EPYC 9755).", "r²SCAN single points at the full cutoff, on the fine mesh with a search for lower electronic states, and on the coarse mesh, in our DFT code (127 atoms): 407 s on 32 vCPUs (AMD EPYC)."]}